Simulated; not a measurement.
{"formula": "C6H8Cu2Mo3N6O10", "space_group": "P-1", "property": "electric field gradients and quadrupole couplings", "method": {"name": "r²SCAN+rVV10", "program": "dft", "known_error": "In our tests on 74 crystals, 83 quadrupole couplings of various elements lay typically 10% from the measured ones, and within 25% four times in five, though small ones can be far off."}, "notes": ["The gradients are for atoms at rest. Vzz is the tensor's principal value of largest size. A coupling is the size of eQVzz/h, for the isotope's tabulated quadrupole moment Q (Stone, IAEA, INDC(NDS)-0833, 2021). A site's number counts its element's sites in the structure's order.", "Our tests had no ²H, and no ¹⁴N in a molecule. Where water or a CH₃, NH₃ or NH₄ group turns, a measured coupling is an average, and can be far smaller.", "The remaining notes are on the crystal's structure and ground state.", "r²SCAN binds monovalent Cu in oxides too weakly against divalent Cu and the metal, by about 0.1 eV for each Cu atom in our test against measurement. So it makes Cu₂O unstable against CuO and Cu, though the real one is stable.", "r²SCAN+rVV10 puts Cu's and Ag's filled d levels too high, so such a compound's gap is typically 0.6 to 1.1 eV too narrow, and can close."], "caution": "Some of these results are doubtful; see the notes after them.", "values": {"sites": {"Cu1": {"Vzz_1e21_V_per_m2": 12.7, "asymmetry": 0.27, "Vzz_axis": "at 89° to its shortest bond (to O)", "isotope": "63Cu", "quadrupole_coupling_size_MHz": 67.3, "highest_NQR_line_MHz": 34.1}, "Cu2": {"Vzz_1e21_V_per_m2": -7.06, "asymmetry": 0.9, "Vzz_axis": "at 24° to its shortest bond (to N)", "isotope": "63Cu", "quadrupole_coupling_size_MHz": 37.5, "highest_NQR_line_MHz": 21.1}, "Mo1": {"Vzz_1e21_V_per_m2": 11.8, "asymmetry": 0.13, "isotope": "95Mo", "quadrupole_coupling_size_MHz": 6.26, "highest_NQR_line_MHz": 1.87}, "Mo2": {"Vzz_1e21_V_per_m2": -9.19, "asymmetry": 0.95, "isotope": "95Mo", "quadrupole_coupling_size_MHz": 4.89, "highest_NQR_line_MHz": 1.3}, "Mo3": {"Vzz_1e21_V_per_m2": -13.1, "asymmetry": 0.59, "isotope": "95Mo", "quadrupole_coupling_size_MHz": 6.95, "highest_NQR_line_MHz": 1.97}, "C1": {"Vzz_1e21_V_per_m2": -2.55, "asymmetry": 0.26}, "C2": {"Vzz_1e21_V_per_m2": -2.42, "asymmetry": 0.41}, "C3": {"Vzz_1e21_V_per_m2": -2.09, "asymmetry": 0.51}, "C4": {"Vzz_1e21_V_per_m2": 4.02, "asymmetry": 0.47}, "C5": {"Vzz_1e21_V_per_m2": -2.7, "asymmetry": 0.34}, "C6": {"Vzz_1e21_V_per_m2": 3.92, "asymmetry": 0.42}, "O1": {"Vzz_1e21_V_per_m2": -4.51, "asymmetry": 0.34, "isotope": "17O", "quadrupole_coupling_size_MHz": 2.79, "highest_NQR_line_MHz": 0.819}, "O2": {"Vzz_1e21_V_per_m2": -3.31, "asymmetry": 0.99, "isotope": "17O", "quadrupole_coupling_size_MHz": 2.05, "highest_NQR_line_MHz": 0.543}, "O3": {"Vzz_1e21_V_per_m2": 2.12, "asymmetry": 0.92, "isotope": "17O", "quadrupole_coupling_size_MHz": 1.31, "highest_NQR_line_MHz": 0.351}, "O4": {"Vzz_1e21_V_per_m2": 3.76, "asymmetry": 0.76, "isotope": "17O", "quadrupole_coupling_size_MHz": 2.33, "highest_NQR_line_MHz": 0.64}, "O5": {"Vzz_1e21_V_per_m2": -3.84, "asymmetry": 0.51, "isotope": "17O", "quadrupole_coupling_size_MHz": 2.38, "highest_NQR_line_MHz": 0.681}, "O6": {"Vzz_1e21_V_per_m2": 2.84, "asymmetry": 0.24, "isotope": "17O", "quadrupole_coupling_size_MHz": 1.76, "highest_NQR_line_MHz": 0.522}, "O7": {"Vzz_1e21_V_per_m2": 2.38, "asymmetry": 0.77, "isotope": "17O", "quadrupole_coupling_size_MHz": 1.47, "highest_NQR_line_MHz": 0.404}, "O8": {"Vzz_1e21_V_per_m2": -5.48, "asymmetry": 0.98, "isotope": "17O", "quadrupole_coupling_size_MHz": 3.39, "highest_NQR_line_MHz": 0.901}, "O9": {"Vzz_1e21_V_per_m2": 2.65, "asymmetry": 0.88, "isotope": "17O", "quadrupole_coupling_size_MHz": 1.64, "highest_NQR_line_MHz": 0.443}, "O10": {"Vzz_1e21_V_per_m2": -4.61, "asymmetry": 0.32, "isotope": "17O", "quadrupole_coupling_size_MHz": 2.86, "highest_NQR_line_MHz": 0.84}, "N1": {"Vzz_1e21_V_per_m2": -5.38, "asymmetry": 0.36, "isotope": "14N", "quadrupole_coupling_size_MHz": 2.66, "highest_NQR_line_MHz": 2.23}, "N2": {"Vzz_1e21_V_per_m2": -4.89, "asymmetry": 0.54, "isotope": "14N", "quadrupole_coupling_size_MHz": 2.42, "highest_NQR_line_MHz": 2.14}, "N3": {"Vzz_1e21_V_per_m2": -6.3, "asymmetry": 0.78, "isotope": "14N", "quadrupole_coupling_size_MHz": 3.12, "highest_NQR_line_MHz": 2.95}, "N4": {"Vzz_1e21_V_per_m2": 7.66, "asymmetry": 0.69, "isotope": "14N", "quadrupole_coupling_size_MHz": 3.79, "highest_NQR_line_MHz": 3.5}, "N5": {"Vzz_1e21_V_per_m2": 7.75, "asymmetry": 0.56, "isotope": "14N", "quadrupole_coupling_size_MHz": 3.83, "highest_NQR_line_MHz": 3.41}, "N6": {"Vzz_1e21_V_per_m2": -6.38, "asymmetry": 0.8, "isotope": "14N", "quadrupole_coupling_size_MHz": 3.15, "highest_NQR_line_MHz": 3.0}, "H1": {"Vzz_1e21_V_per_m2": 2.77, "asymmetry": 0.1, "isotope": "2H", "quadrupole_coupling_size_MHz": 0.191, "highest_NQR_line_MHz": 0.148}, "H2": {"Vzz_1e21_V_per_m2": 2.82, "asymmetry": 0.09, "isotope": "2H", "quadrupole_coupling_size_MHz": 0.195, "highest_NQR_line_MHz": 0.15}, "H3": {"Vzz_1e21_V_per_m2": 2.79, "asymmetry": 0.09, "isotope": "2H", "quadrupole_coupling_size_MHz": 0.193, "highest_NQR_line_MHz": 0.149}, "H4": {"Vzz_1e21_V_per_m2": 2.53, "asymmetry": 0.07, "isotope": "2H", "quadrupole_coupling_size_MHz": 0.175, "highest_NQR_line_MHz": 0.134}, "H5": {"Vzz_1e21_V_per_m2": 2.68, "asymmetry": 0.06, "isotope": "2H", "quadrupole_coupling_size_MHz": 0.185, "highest_NQR_line_MHz": 0.142}, "H6": {"Vzz_1e21_V_per_m2": 2.59, "asymmetry": 0.11, "isotope": "2H", "quadrupole_coupling_size_MHz": 0.179, "highest_NQR_line_MHz": 0.139}, "H7": {"Vzz_1e21_V_per_m2": 2.57, "asymmetry": 0.07, "isotope": "2H", "quadrupole_coupling_size_MHz": 0.178, "highest_NQR_line_MHz": 0.136}, "H8": {"Vzz_1e21_V_per_m2": 2.57, "asymmetry": 0.08, "isotope": "2H", "quadrupole_coupling_size_MHz": 0.177, "highest_NQR_line_MHz": 0.136}}}, "structure": {"cell": {"a": 8.185, "b": 10.329, "c": 10.433, "alpha": 114.14, "beta": 103.36, "gamma": 91.77}, "sites": [["Cu", "2i", 0.087, 0.3855, 0.465], ["Cu", "2i", 0.3282, 0.6096, 0.0967], ["Mo", "2i", 0.0953, 0.9262, 0.5962], ["Mo", "2i", 0.1829, 0.9336, 0.2466], ["Mo", "2i", 0.4302, 0.1637, 0.5568], ["C", "2i", 0.1654, 0.2814, 0.182], ["C", "2i", 0.1886, 0.5087, 0.2802], ["C", "2i", 0.2181, 0.4804, 0.7794], ["C", "2i", 0.3116, 0.2531, 0.9876], ["C", "2i", 0.3414, 0.6144, 0.7106], ["C", "2i", 0.4802, 0.21, 0.043], ["O", "2i", 0.0272, 0.9971, 0.7792], ["O", "2i", 0.0378, 0.8986, 0.4012], ["O", "2i", 0.1052, 0.7481, 0.5711], ["O", "2i", 0.1471, 0.7491, 0.1463], ["O", "2i", 0.21, 0.1497, 0.4567], ["O", "2i", 0.2764, 0.9952, 0.1475], ["O", "2i", 0.3002, 0.0111, 0.6579], ["O", "2i", 0.3818, 0.9478, 0.396], ["O", "2i", 0.4643, 0.747, 0.5126], ["O", "2i", 0.4643, 0.2825, 0.7404], ["N", "2i", 0.1345, 0.3908, 0.2936], ["N", "2i", 0.228, 0.4975, 0.6598], ["N", "2i", 0.2372, 0.3313, 0.1059], ["N", "2i", 0.2519, 0.477, 0.1671], ["N", "2i", 0.3176, 0.5808, 0.9012], ["N", "2i", 0.3952, 0.6663, 0.8553], ["H", "2i", 0.1406, 0.1691, 0.1558], ["H", "2i", 0.1377, 0.3938, 0.7765], ["H", "2i", 0.1832, 0.6171, 0.3542], ["H", "2i", 0.2237, 0.1569, 0.9104], ["H", "2i", 0.3283, 0.3214, 0.9338], ["H", "2i", 0.3824, 0.6635, 0.6473], ["H", "2i", 0.4642, 0.1446, 0.1003], ["H", "2i", 0.4697, 0.8512, 0.0491]], "relaxed_in": "r²SCAN+rVV10", "starting_structure": "a measured one from the Crystallography Open Database"}, "ground_state": {"method": "r²SCAN+rVV10", "program": "dft", "energy_above_hull_meV_per_atom": 174, "magnetic_order": "none"}, "notes_on_the_results": {"notes": ["By Löwdin's projections, Cu1's d orbitals hold 9.70 electrons, and dxy + dx²−y² − (dxz + dyz)/2 − dz² is −0.05, with z along the axis of Vzz; Cu2's d orbitals hold 9.69 electrons, and dxy + dx²−y² − (dxz + dyz)/2 − dz² is +0.04, with z along the axis of Vzz. These counts move charge from anions to cations, so they compare only between sites with like neighbours, and to about 0.03 electron. A positive imbalance makes Vzz more positive, but uneven p orbitals, which aren't counted, often outweigh it.", "Where the asymmetry is near 1, Vzz's sign and axis say little."]}, "run_times": {"this_property": ["r²SCAN+rVV10 single point with electric field gradients (70 atoms, 60 k-points): 93 s on 16 vCPUs (AMD EPYC).", "r²SCAN+rVV10 single point (70 atoms, 60 k-points): 1.8 min on 16 vCPUs (AMD EPYC).", "Together these used 54 vCPU-minutes."]}}